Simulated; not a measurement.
{"formula": "CeFe4P12", "space_group": "Im-3", "property": "relaxed structure and ground state", "method": {"name": "vdW-DF3-opt2", "program": "VASP 6.6.1", "in_general": "The crystal is relaxed with density functional theory in VASP, a plane-wave PAW code, using vdW-DF3-opt2, a nonlocal van der Waals functional, with spin. DFT starts from a learned potential's guess (PET-MAD or PET-OMat) where that lies near the starting structure, and from the starting structure too where the guess goes far. A few collinear magnetic orders are tried wherever a moment survives, and the relaxation keeps the starting symmetry unless such an order lowers it. All this is at 0 K, for perfectly ordered crystals, without zero-point energy, spin–orbit coupling or a Hubbard U. VASP gives the energies, forces and stresses, and our own optimiser moves the atoms and the cell, with the stress corrected for the finite cutoff."}, "notes": ["Ce's 4f electrons are in the valence. Functionals often place such levels poorly, and we haven't tested vdW-DF3-opt2 on them."], "structure": {"cell": {"a": 7.766}, "sites": [["Ce", "2a", 0, 0, 0], ["Fe", "8c", 0.25, 0.25, 0.25], ["P", "24g", 0, 0.1519, 0.3503]], "relaxed_in": "vdW-DF3-opt2", "starting_structure": "a calculated one from the Materials Project", "before_relaxation": {"space_group": "Im-3", "cell": {"a": 7.751}, "sites": [["Ce", "2a", 0, 0, 0], ["Fe", "8c", 0.25, 0.25, 0.25], ["P", "24g", 0, 0.1509, 0.3515]]}}, "values": {"volume_Å3_per_atom": 13.77, "density_g_per_cm3": 5.21, "formation_energy_eV_per_atom": -0.728, "band_gap_eV": 0.46, "least_direct_gap_eV": 0.52, "magnetic_order": "none"}, "notes_on_the_results": {"notes": ["Relaxed CeFe₄P₁₂: space group Im-3, 17 atoms in the primitive cell, 13.77 Å³ per atom, 5.21 g/cm³", "Neighbours: Ce has 12 P at 2.96 Å and 8 Fe at 3.36 Å [distorted CeP₁₂ icosahedron]. Fe has 6 P at 2.23 Å and 2 Ce at 3.36 Å [FeP₆ octahedron, angles 83 to 97°]. P has 2 Fe at 2.23 Å, 2 P at 2.33 and 2.36 Å and 1 Ce at 2.96 Å. The shortest Fe–Fe distance is 3.88 Å.", "Formation energy: −0.728 eV per atom, from fcc Ce (space group Fm-3m), ferromagnetic bcc Fe (space group Im-3m) and black P (space group Cmce; measured enthalpies usually start from red P or else from white P, which lies higher).", "Magnetism: no moments. No lower state came from starting with parallel or opposed spins.", "Band gap (vdW-DF3-opt2): 0.46 eV, indirect, from Γ to N. The least direct gap is 0.52 eV, at Γ."]}, "run_times": {"this_calculation": ["VASP, vdW-DF3-opt2 single point, 9 runs: from 1.8 min (17 atoms, 32 k-points, light settings) to 60 min (34 atoms, 54 k-points, spin-polarised, light settings) on 32 vCPUs, summing to 2.9 h.", "The learned potential PET-OMat, finite-difference Hessian to precondition DFT's relaxation (17 atoms): 10 s on 4 vCPUs (Intel Xeon).", "VASP, vdW-DF3-opt2 relaxation (17 atoms, 4×4×4 k-mesh, 3 steps): 6.8 min on 32 vCPUs (AMD EPYC).", "VASP, vdW-DF3-opt2 single point with band energies (17 atoms, 5×5×5 k-mesh, bands at 45 k-points): 4.6 min on 32 vCPUs (AMD EPYC).", "Together these used 100 vCPU-hours."]}}